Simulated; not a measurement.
{"formula": "KCdVCl6", "space_group": "Cc", "property": "refractive index and optical absorption", "method": {"name": "r²SCAN+U+rVV10 by independent particles, moved to HSE06's gap, without excitons, local fields, phonons or spin–orbit coupling", "program": "dft", "known_error": "We have no test on magnets, and in our tests on 54 other crystals with direct gaps over 1.2 eV, it missed the refractive index measured below the gap by 3% on average."}, "notes": ["In a magnet one shift for all transitions is crude, and those within an ion's own shell, which colour many such crystals, are missing.", "The onsets share the error of HSE06's gap. In our tests on 44 magnetic insulators of 3d metals, HSE06 missed the measured gap, mostly an edge of absorption, by 0.7 eV on average, and was usually too wide.", "The remaining notes are on the crystal's structure and ground state.", "In our tests on five chlorides and bromides, the gap in r²SCAN with a U was up to 1.5 eV too narrow.", "r²SCAN+U+rVV10 can choose the wrong magnetic order, or give one to a crystal that really has none.", "With a U, an order of the d orbitals can distort a crystal far more than it really does."], "caution": "Some of these results are doubtful; see the notes after them.", "structure": {"cell": {"a": 6.564, "b": 11.344, "c": 13.128, "beta": 90.16}, "sites": [["K", "4a", 0, 0.0021, 0], ["Cd", "4a", 0.0001, 0.3328, 0.25], ["V", "4a", 0.0009, 0.3338, 0.75], ["Cl", "4a", 0.1278, 0.4859, 0.642], ["Cl", "4a", 0.1641, 0.1891, 0.6441], ["Cl", "4a", 0.2074, 0.1829, 0.1406], ["Cl", "4a", 0.2937, 0.3223, 0.8576], ["Cl", "4a", 0.3298, 0.3041, 0.3595], ["Cl", "4a", 0.3675, 0.0117, 0.3563]], "relaxed_in": "r²SCAN+U+rVV10 (U = 1 eV on V)", "starting_structure": "a calculated one from the Alexandria database"}, "values": {"refractive_index_at_long_wavelengths": 1.74, "electronic_permittivity": 3.03, "refractive_index_at_589_nm": 1.78, "refractive_index_at_589_nm_by_polarisation": {"at 4° from c": 1.76, "at 10° from b": 1.79, "at 11° from a": 1.79}, "birefringence_at_long_wavelengths": 0.028, "birefringence_at_589_nm": 0.032, "abbe_number": 28, "onset_of_direct_absorption_at_1_per_μm_eV": 3.17, "onset_above_band_gap_eV": 0.12, "onset_of_direct_absorption_at_10_per_μm_eV": 5.46, "direct_absorption_at_589_nm_per_μm": 0, "efficiency_of_an_ideal_solar_cell_0.5_μm_thick_by_direct_absorption_percent": 0.9}, "ground_state": {"method": "r²SCAN+U+rVV10", "program": "dft", "energy_above_hull_meV_per_atom": 21, "magnetic_order": "antiferromagnetic"}, "notes_on_the_results": {"notes": ["Every transition is moved up by 1.44 eV, which makes the least direct gap 3.06 eV, as in HSE06. That is also its band gap, to within 0.02 eV.", "The transition across r²SCAN+U+rVV10's least direct gap is forbidden or nearly so: its Kane energy 2|p|²/m is under 0.01 eV. No transition at that point up to 3.0 eV higher has a mean Kane energy of 1 eV.", "Some polarisation reaches 1 per μm at 3.13 eV, but from 3.25 to 3.81 eV none does, and only at 3.89 eV do they all. The first polarisation lies at 40° from b and the last at 17° from c, 57° apart. In between, the strongest absorption falls back to 0.00 per μm, at 3.49 eV.", "Up to 10 eV, the mean ε₂, smoothed by 0.1 eV, has peaks of 0.66 at 4.6 eV, 3.2 at 7.3 eV and 3.3 at 8.2 eV.", "Sunlight (AM1.5G) offers 1.6 mA/cm² above the band gap of 3.05 eV, of which a film 500 nm thick on a mirror, with no reflection at its front, absorbs 0.4. With only the radiative loss of a perfect absorber with that gap, a film's efficiency would be 0.9%.", "A weaker band lies below the main absorption, and the onset at 1 per μm may be either's.", "The remaining notes are on the crystal's structure and ground state.", "The crystal's relaxation began in space group P-31c with 18 atoms in the primitive cell, and didn't keep that symmetry."]}, "run_times": {"this_property": ["HSE06 single point with band energies (36 atoms, 6 k-points, bands at 7 k-points, spin-polarised): 7.7 min on 32 vCPUs (Intel Xeon).", "r²SCAN+U+rVV10 single point with independent-particle optics (36 atoms, 54 k-points, 362 bands, k·p interpolation between the k-points, spin-polarised): 9.3 min on 16 vCPUs (Intel Xeon).", "r²SCAN+U+rVV10 single point with independent-particle optics (36 atoms, 54 k-points, 1 k-point for the optics, 84 empty bands, spin-polarised): 7.6 min on 16 vCPUs (Intel Xeon).", "Together these used 8.6 vCPU-hours."]}}